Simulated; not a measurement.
{"formula": "AsP5", "space_group": "Cm", "property": "point defect", "of": {"defect": "interstitial H"}, "method": {"name": "r²SCAN+rVV10 supercell at one k-point, searched from several starting structures in PBEsol, corrected for its size, and set against HSE06's band edges", "program": "VASP 6.6.1, with our DFT code for the band edges and the permittivity, and pydefect 0.10.1 for the correction"}, "notes": ["H₂ is taken as no richer than at 1000 K and 1 bar, and all else is at 0 K.", "Only its likeliest places were calculated, so a lower one may have been missed. Only the nearest neighbours are listed, so longer bonds may be left out."], "caution": "Some of these results are doubtful; see the notes after them.", "structure": {"cell": {"a": 10.765, "b": 3.351, "c": 8.118, "beta": 121.87}, "sites": [["As", "2a", 0, 0, 0], ["P", "2a", 0.0369, 0, 0.4886], ["P", "2a", 0.2589, 0, 0.1387], ["P", "2a", 0.4263, 0, 0.7675], ["P", "2a", 0.6025, 0, 0.701], ["P", "2a", 0.7919, 0, 0.3449]], "relaxed_in": "r²SCAN+rVV10", "starting_structure": "a calculated one from the Alexandria database"}, "values": {"host_band_gap_eV": 0.77, "stable_charges": [1, -1], "transition_levels": [{"charges": "+1/-1", "above_valence_band_eV": 0.42, "below_conduction_band_eV": 0.36}], "formation_energy_with_fermi_level_at_valence_band_top_eV": {"+1": 1.2, "-1": 2.03}, "formation_energy_with_fermi_level_in_mid_gap_eV": 1.58, "growth_for_these_energies": {"favours_the_defect": "most", "chemical_potentials_from_elements_at_0_K_eV": {"H": -0.71}, "in_equilibrium_with": ["H₂ gas at 1000 K and 1 bar"]}}, "ground_state": {"method": "r²SCAN+rVV10", "program": "our DFT code", "energy_above_hull_meV_per_atom": 30, "magnetic_order": "none"}, "notes_on_the_results": {"notes": ["Charges from +1 to −1 were calculated, in a supercell of 48 atoms whose images lie 10.5 Å apart. There, at one mean-value k-point, away from Γ, VASP relaxed 14 defect structures with PBEsol, and then, with r²SCAN+rVV10, the best at each charge that the defect held. A relaxation stops, often at its first step in the second functional, once it is predicted to gain under 4 meV more in the first or 8 meV in the second, and that gain is counted. One that runs out of steps may have up to 50 meV left. The size correction (after Kumagai and Oba) uses a static permittivity of 8.3 to 12.9 by axis, from our DFT code's perturbation theory with r²SCAN. That functional gives this crystal a direct gap of only 0.41 eV, so the permittivity is a rough one, from a coarse k-mesh that avoids the points of high symmetry.", "Aligned by the mean electrostatic potential, HSE06's valence-band top lies 0.20 eV below r²SCAN+rVV10's, and its conduction-band bottom 0.16 eV above r²SCAN+rVV10's, whose gap is 0.42 eV with the supercell's settings. Unless it is said below, a deep level stays put while those edges move, so its depth changes by that edge's shift.", "The level (+1/−1) takes more than one electron at once (negative U), and there the charge 0 lies 0.32 eV higher by a hydrogen-like estimate.", "At a charge of +1, it has 1 P at 1.43 Å. At a charge of −1, it has 1 P at 1.44 Å.", "H is bonded at −1 as it is at +1, so it isn't a hydride there, and the two electrons are on the host.", "The remaining notes are on the crystal's structure and ground state.", "In r²SCAN+rVV10, a gap as narrow as this crystal's is often half the real one, or less."], "on_the_method": {"known_error": "This sort of defect wasn't checked systematically, but donors' levels deeper than 0.1 eV were 0.4 eV from measured ones on average, and anion vacancies' 0.6 eV; formation energies were 0.5 eV off for Schottky and Frenkel pairs, nearly all in halides, and a like calculation of neutral oxygen vacancies was 0.8 eV off."}}, "run_times": {"this_property": ["Our DFT code, r²SCAN single point, 2 runs (6 atoms): 6 s (81 k-points) and 12 s (300 k-points) on 4 vCPUs (AMD EPYC).", "Our DFT code, r²SCAN single point with band energies (6 atoms, 200 k-points, bands at 285 k-points): 12 s on 16 vCPUs (AMD EPYC).", "Our DFT code, r²SCAN single point with band energies (6 atoms, 200 k-points, bands at 16 k-points): 11 s on 4 vCPUs (AMD EPYC).", "Our DFT code, HSE06 single point with band energies (6 atoms, 135 k-points, bands at 5 k-points): 1.9 min on 16 vCPUs (Intel Xeon).", "Our DFT code, r²SCAN single point with band energies (6 atoms, 144 k-points, bands at 4 k-points): 5 s on 4 vCPUs (AMD EPYC).", "Our DFT code, r²SCAN DFPT permittivity and Born charges with their ground state (6 atoms, 81 k-points): 38 s on 16 vCPUs (AMD EPYC).", "Our DFT code, r²SCAN DFPT Γ-point phonons with their ground state (6 atoms, 81 k-points): 2.4 min on 16 vCPUs (AMD EPYC).", "pydefect, finite-size charge corrections, 14 runs: 2 to 3 s each on 4 vCPUs (AMD EPYC), summing to 37 s.", "Its runs, timed or not, include those on the perfect crystal, and any on an element, but not those behind its hull of competing phases."]}}